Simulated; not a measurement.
{"material": "amorphous SiO₂/largely crystalline HfO₂ with an oxide layer of 75% Ga and 25% Ti", "family": "dipole layers between amorphous silica and largely crystalline hafnia", "design": {"dopant": "Ga", "codopant": "Ti", "share": 25}, "added_cations_1e14_per_cm2": {"Ga": 5.44, "Ti": 1.81}, "method": "Learned potentials made this structure. NEP89 quenched the two films, and PET-MAD relaxed them, and then, with every mass set to 25 u, melted the middle of the stack at 5000 K, held it at 3200 K for 4.5 ps, cooled it to 1400 K in 9 ps and then to 100 K, and relaxed it. r²SCAN at 500 eV (PAW, Γ point, dipole correction) then relaxed it for up to 12 steps, towards 0.12 eV/Å. Atoms tagged 0 stayed where the potentials put them, and those tagged 2 moved as one body. The undoped stacks' and crystalline oxides' values were calculated beforehand in the DFT code, with the same PAW files. A threshold shift is the vacuum step of a blank, which is the same stack with a layer of HfO₂, less this stack's.", "check_against_measurements": "This method missed its check: for six elements, differences between mean shifts were 0.32 V off, where 0.25 was allowed and predicting no change gives 0.44. That supports a large change's direction, and not its size. The other quantities are unchecked. No measured shift was compared for Ga. Measured with Ti alone, in other stacks: about +0.25 V for 1 nm of its oxide (Maeng et al., Applied Physics Letters 96, 082905, 2010).", "limits": "There is no silicon channel, gate metal or fixed charge, and the layer was put at the interface by hand. The potentials have no explicit long-range electrostatics. PET-MAD's energies favour large dipoles more than r²SCAN's do, so it probably exaggerates differences between layers. The slab's free faces can set its gap. The melt's height is fixed by an assumed volume for each oxide, which the added thickness mostly repeats.", "note": "This is one small glass. Its step scatters from glass to glass by 0.6 to 1.2 V, depending on the layer, so only the mean of many is a prediction. A state's shares are as the DFT code divides it among the atoms, and another division would give other shares.", "zero_of_the_shifts": "The blank only adds HfO₂ to HfO₂, which should shift nothing, yet its vacuum step lies 0.26 ± 0.05 V from that of the stack with no layer, for an unknown cause. So the zero of these shifts is unsure by about that much, and those from the blank were mostly more negative than the measured ones.", "threshold_shift_of_all_cells_V": {"mean": 0.077, "standard_error": 0.066, "cells": 128, "mean_from_the_stack_with_no_layer": 0.342}, "r2SCAN": {"vacuum_step_hafnia_less_silica_eV": -0.456, "slab_gap_eV": 2.709, "highest_filled_state_shares": {"O": 0.95, "Si": 0.0, "Hf": 0.05, "Ga": 0.0, "Ti": 0.0}, "lowest_empty_state_shares": {"O": 0.21, "Si": 0.01, "Hf": 0.01, "Ga": 0.01, "Ti": 0.76}, "threshold_shift_V": -1.374, "largest_force_left_eV_per_angstrom": 0.11, "dopants": {"Ga": {"effective_coordination_number": 3.83, "oxygen_bond_angstrom": 1.857, "share_of_its_oxygens_on_Si": 0.63, "share_of_its_oxygens_on_Hf": 0.37}, "Ti": {"effective_coordination_number": 3.9, "oxygen_bond_angstrom": 1.832, "share_of_its_oxygens_on_Si": 0.29, "share_of_its_oxygens_on_Hf": 0.43}}, "Si_O_Si_bridges": 41, "oxygens_on_one_Si": 14, "O_O_bonds": 0}, "structure_from_the_learned_potentials": {"cell_angstrom": [10.5, 10.5, 29.0], "elements": "O O Si O O Si O O O O Si Si O Si O O Si Si Si O Si O O O Si Si O O O O Si Si O O O O Si O O O O O Si O Si Si O Si O O O O Si O O O O O O O O Si O Si Si Si O O Si O O O O O Hf O O O O O O Hf Hf Hf Hf O Hf Hf O O O O O O O Hf O Hf O O O O O O Hf O Hf Hf O O Hf O Hf O O O O O Hf Hf Hf O O Hf O O O Hf O O O Hf Hf O O Hf O O O O Hf Hf O O O Ga O O O Ga Ti O O O Ga O O Ti Ga O O O O Ga Ga", "tags": "100111001101111001110010100101000110100000010100001100010110011111110101211221212111122111112222212112211222112221221111111122221112212212112222111111111111111111111", "positions_angstrom": [[0.162, 9.023, 16.0], [4.109, 6.675, 7.589], [1.584, 4.051, 8.112], [9.021, 9.576, 12.569], [8.664, 5.613, 13.411], [1.182, 4.437, 11.205], [2.352, 7.379, 5.836], [8.678, 5.124, 7.729], [5.046, 3.875, 10.999], [8.788, 3.413, 9.805], [1.629, 8.667, 6.556], [2.994, 3.902, 13.635], [9.28, 7.699, 17.976], [1.358, 8.984, 9.702], [5.754, 1.464, 12.252], [1.655, 8.47, 8.182], [7.398, 9.168, 8.645], [0.685, 7.652, 15.326], [9.14, 9.946, 10.997], [2.416, 4.5, 12.237], [3.836, 0.393, 6.414], [2.869, 3.189, 7.644], [0.134, 7.329, 13.811], [0.127, 3.354, 7.948], [7.71, 4.546, 12.686], [7.943, 5.652, 6.365], [7.91, 9.407, 5.545], [10.34, 9.199, 10.21], [6.96, 10.434, 7.725], [2.068, 7.948, 10.698], [5.672, 6.67, 8.008], [6.789, 10.482, 6.104], [5.194, 10.15, 5.864], [2.063, 10.462, 9.734], [0.348, 6.23, 16.142], [5.534, 3.272, 6.77], [7.759, 9.598, 13.642], [0.074, 8.82, 6.068], [6.182, 8.06, 8.704], [6.534, 6.389, 6.677], [7.602, 4.289, 5.493], [2.514, 9.981, 6.162], [3.943, 3.288, 6.414], [3.841, 1.708, 10.454], [9.007, 8.393, 6.271], [4.583, 2.494, 11.64], [3.984, 0.674, 8.019], [2.973, 6.073, 6.583], [8.116, 2.613, 7.396], [3.692, 1.853, 5.66], [0.424, 3.003, 11.354], [1.732, 4.478, 9.69], [9.042, 3.619, 8.243], [3.614, 4.779, 5.76], [7.008, 1.477, 5.46], [4.727, 6.564, 11.051], [8.846, 6.849, 5.718], [0.152, 5.634, 11.643], [8.466, 3.161, 12.298], [8.65, 8.45, 7.869], [5.913, 5.393, 8.977], [3.601, 0.388, 9.567], [9.297, 1.047, 10.88], [9.386, 2.622, 11.085], [5.651, 5.335, 10.607], [10.269, 5.867, 13.229], [0.548, 4.688, 14.003], [7.041, 5.336, 11.451], [7.038, 2.917, 6.23], [7.784, 9.583, 10.149], [1.665, 5.462, 7.334], [3.762, 2.591, 13.024], [0.485, 6.017, 23.534], [6.558, 4.241, 17.848], [2.727, 4.256, 19.335], [8.125, 7.758, 21.525], [5.405, 0.763, 21.72], [0.054, 2.558, 15.962], [8.17, 2.506, 23.48], [4.021, 9.565, 19.849], [0.48, 2.517, 23.539], [5.288, 9.574, 18.17], [2.693, 7.774, 19.411], [0.081, 6.04, 18.274], [5.333, 5.981, 18.132], [0.478, 9.519, 23.54], [6.878, 4.257, 23.107], [7.894, 7.801, 19.421], [9.258, 9.469, 19.841], [1.518, 9.703, 19.38], [4.129, 7.755, 18.012], [6.624, 7.944, 17.659], [8.125, 4.255, 21.522], [8.17, 9.503, 23.486], [5.404, 4.262, 21.717], [1.627, 7.768, 23.111], [0.155, 0.765, 21.723], [2.718, 0.831, 19.365], [2.875, 7.774, 21.524], [4.08, 2.548, 19.784], [6.586, 0.726, 17.78], [8.125, 0.754, 21.527], [5.404, 7.766, 21.719], [9.261, 2.507, 19.853], [5.431, 2.489, 18.051], [0.153, 7.767, 21.724], [4.289, 2.513, 22.006], [6.876, 7.758, 23.11], [6.522, 9.128, 12.715], [4.087, 4.301, 17.81], [1.625, 0.767, 23.114], [8.174, 6.002, 23.48], [9.541, 2.512, 22.009], [6.779, 2.472, 19.593], [5.728, 2.511, 23.534], [2.921, 9.519, 23.485], [9.342, 4.281, 17.968], [1.506, 2.536, 19.545], [7.894, 4.262, 19.398], [10.491, 9.359, 18.025], [10.483, 2.541, 18.171], [9.469, 0.727, 17.972], [2.502, 0.193, 14.85], [7.932, 0.729, 19.373], [2.876, 4.265, 21.521], [2.926, 6.018, 23.475], [2.923, 2.52, 23.483], [9.543, 6.011, 22.008], [1.545, 5.916, 19.667], [7.538, 0.606, 14.249], [4.046, 5.965, 19.841], [9.539, 9.514, 22.012], [6.874, 0.758, 23.112], [6.711, 9.51, 19.646], [5.732, 6.011, 23.531], [4.293, 6.014, 22.003], [9.26, 6.014, 19.898], [0.155, 4.262, 21.723], [1.318, 4.282, 17.621], [1.297, 7.712, 18.001], [1.63, 4.265, 23.109], [4.288, 9.515, 22.01], [5.728, 9.51, 23.538], [2.876, 0.772, 21.528], [5.574, 2.714, 15.722], [5.447, 4.529, 15.189], [6.755, 6.078, 19.559], [2.325, 7.84, 15.113], [4.089, 0.77, 17.87], [6.466, 7.87, 15.79], [1.623, 1.563, 15.718], [2.331, 3.191, 15.006], [6.638, 3.906, 13.767], [3.873, 9.095, 12.827], [3.742, 8.021, 11.252], [5.847, 6.114, 16.001], [1.562, 1.114, 17.442], [3.453, 9.152, 14.694], [5.298, 10.167, 12.029], [4.52, 9.721, 10.367], [4.985, 9.095, 15.725], [7.844, 8.503, 14.834], [3.972, 5.001, 14.247], [6.474, 2.024, 14.23], [0.82, 4.361, 15.763]]}, "structure_after_r2SCAN": {"cell_angstrom": [10.5, 10.5, 29.0], "elements": "O O Si O O Si O O O O Si Si O Si O O Si Si Si O Si O O O Si Si O O O O Si Si O O O O Si O O O O O Si O Si Si O Si O O O O Si O O O O O O O O Si O Si Si Si O O Si O O O O O Hf O O O O O O Hf Hf Hf Hf O Hf Hf O O O O O O O Hf O Hf O O O O O O Hf O Hf Hf O O Hf O Hf O O O O O Hf Hf Hf O O Hf O O O Hf O O O Hf Hf O O Hf O O O O Hf Hf O O O Ga O O O Ga Ti O O O Ga O O Ti Ga O O O O Ga Ga", "tags": "100111001101111001110010100101000110100000010100001100010110011111110101211221212111122111112222212112211222112221221111111122221112212212112222111111111111111111111", "positions_angstrom": [[0.27, 9.133, 15.766], [4.109, 6.675, 7.589], [1.584, 4.051, 8.112], [9.136, 9.65, 12.513], [8.685, 5.74, 13.304], [1.225, 4.469, 11.166], [2.352, 7.379, 5.836], [8.678, 5.124, 7.729], [5.1, 3.877, 10.97], [8.808, 3.436, 9.804], [1.629, 8.667, 6.556], [3.117, 3.96, 13.523], [9.387, 7.797, 17.737], [1.401, 8.973, 9.705], [5.829, 1.473, 12.195], [1.655, 8.47, 8.182], [7.398, 9.168, 8.645], [0.784, 7.748, 15.12], [9.197, 9.983, 10.94], [2.472, 4.576, 12.172], [3.836, 0.393, 6.414], [2.869, 3.189, 7.644], [0.236, 7.41, 13.606], [0.127, 3.354, 7.948], [7.794, 4.589, 12.628], [7.943, 5.652, 6.365], [7.91, 9.407, 5.545], [10.376, 9.201, 10.169], [6.96, 10.434, 7.725], [2.128, 7.931, 10.678], [5.672, 6.67, 8.008], [6.789, 10.482, 6.104], [5.194, 10.15, 5.864], [2.112, 10.444, 9.763], [0.432, 6.336, 15.929], [5.534, 3.272, 6.77], [7.881, 9.65, 13.579], [0.074, 8.82, 6.068], [6.182, 8.06, 8.704], [6.534, 6.389, 6.677], [7.602, 4.289, 5.493], [2.514, 9.981, 6.162], [3.943, 3.288, 6.414], [3.894, 1.711, 10.411], [9.007, 8.393, 6.271], [4.654, 2.488, 11.584], [3.984, 0.674, 8.019], [2.973, 6.073, 6.583], [8.116, 2.613, 7.396], [3.692, 1.853, 5.66], [0.5, 3.014, 11.311], [1.786, 4.488, 9.662], [9.042, 3.619, 8.243], [3.614, 4.779, 5.76], [7.008, 1.477, 5.46], [4.796, 6.578, 11.063], [8.846, 6.849, 5.718], [0.166, 5.666, 11.506], [8.576, 3.204, 12.291], [8.65, 8.45, 7.869], [5.913, 5.393, 8.977], [3.642, 0.375, 9.563], [9.361, 1.079, 10.798], [9.455, 2.646, 11.06], [5.694, 5.34, 10.599], [10.29, 5.947, 13.087], [0.502, 4.725, 13.841], [7.112, 5.325, 11.372], [7.038, 2.917, 6.23], [7.815, 9.617, 10.129], [1.665, 5.462, 7.334], [3.804, 2.603, 12.94], [0.617, 6.124, 23.29], [6.67, 4.344, 17.604], [2.846, 4.366, 19.095], [8.258, 7.866, 21.282], [5.537, 0.87, 21.477], [0.104, 2.639, 15.757], [8.302, 2.614, 23.236], [4.146, 9.667, 19.614], [0.612, 2.624, 23.295], [5.418, 9.68, 17.952], [2.81, 7.888, 19.172], [0.196, 6.148, 18.056], [5.446, 6.094, 17.929], [0.61, 9.627, 23.297], [7.01, 4.365, 22.863], [8.013, 7.898, 19.194], [9.389, 9.568, 19.597], [1.647, 9.827, 19.11], [4.229, 7.863, 17.773], [6.722, 8.013, 17.469], [8.258, 4.363, 21.278], [8.302, 9.611, 23.242], [5.537, 4.37, 21.473], [1.76, 7.876, 22.868], [0.287, 0.872, 21.479], [2.849, 0.943, 19.14], [3.007, 7.881, 21.281], [4.206, 2.664, 19.542], [6.723, 0.826, 17.551], [8.257, 0.862, 21.283], [5.537, 7.873, 21.475], [9.386, 2.615, 19.613], [5.55, 2.576, 17.845], [0.285, 7.875, 21.481], [4.422, 2.621, 21.762], [7.008, 7.866, 22.866], [6.641, 9.138, 12.67], [4.197, 4.416, 17.552], [1.758, 0.875, 22.871], [8.307, 6.11, 23.236], [9.673, 2.62, 21.765], [6.912, 2.575, 19.36], [5.861, 2.618, 23.29], [3.053, 9.626, 23.241], [9.454, 4.382, 17.722], [1.631, 2.644, 19.324], [8.011, 4.366, 19.156], [10.597, 9.452, 17.797], [10.603, 2.646, 17.954], [9.618, 0.83, 17.743], [2.588, 0.267, 14.669], [8.065, 0.831, 19.135], [3.008, 4.373, 21.277], [3.058, 6.125, 23.232], [3.055, 2.628, 23.239], [9.675, 6.119, 21.764], [1.669, 6.02, 19.434], [7.637, 0.662, 14.155], [4.166, 6.072, 19.6], [9.671, 9.622, 21.768], [7.006, 0.865, 22.868], [6.843, 9.616, 19.42], [5.864, 6.119, 23.287], [4.425, 6.122, 21.759], [9.381, 6.117, 19.657], [0.287, 4.37, 21.479], [1.428, 4.386, 17.399], [1.402, 7.817, 17.773], [1.762, 4.373, 22.866], [4.42, 9.622, 21.766], [5.86, 9.618, 23.294], [3.008, 0.879, 21.284], [5.62, 2.744, 15.587], [5.537, 4.577, 15.111], [6.875, 6.169, 19.341], [2.429, 7.895, 14.93], [4.221, 0.864, 17.649], [6.564, 7.94, 15.61], [1.664, 1.644, 15.486], [2.384, 3.308, 14.862], [6.732, 3.945, 13.704], [3.985, 9.14, 12.738], [3.8, 8.027, 11.23], [5.928, 6.211, 15.803], [1.726, 1.281, 17.205], [3.547, 9.234, 14.576], [5.429, 10.163, 11.948], [4.599, 9.722, 10.306], [5.117, 9.209, 15.55], [8.008, 8.56, 14.758], [4.122, 5.047, 14.087], [6.577, 2.072, 14.141], [0.856, 4.448, 15.578]]}, "run_times": ["melt and quench of 2 cells with the learned potential PET-MAD, 64 runs (165 atoms): 2,139 to 5,651 s each on 4 vCPUs (AMD EPYC, Intel Xeon).", "r²SCAN relaxation, 128 runs (165 atoms): 107 to 778 s each on 16 vCPUs (AMD EPYC, Intel Xeon).", "HSE06 single point, 4 runs (165 atoms): 545 to 797 s each on 16 vCPUs (AMD EPYC)."]}